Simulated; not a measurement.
{"formula": "TlCu2SnCl8", "space_group": "P-1", "property": "magnetic ground state among collinear orders", "method": {"name": "r²SCAN+rVV10", "program": "dft", "known_error": "On insulators without a U in our tests, it told rightly whether a magnet has a net moment or is an antiferromagnet in 124 of 135, missed measured ordered moments by 0.4 μB on average, and gave an order to 9 of 22 that really have none. Its competing phases and elements may have used any of our builds. Put on one zero, their energies agreed within 0.13 meV per atom in nine of ten, but about one magnetic run in fifty ended in another state."}, "notes": ["The moments are spins alone, and a site's is that within a sphere whose radius is about 0.4 of its atom's shortest bond.", "A label such as Cl4 counts that element's sites, in the structure's order.", "The values with spin–orbit coupling rest on a further run, with no atom moved and the spins started along c. All the others leave it out.", "r²SCAN binds monovalent Cu in halides too weakly against divalent Cu and the metal, by 0.3 to 0.5 eV for each Cu atom in our tests against measurement. So it makes the real CuCl, CuBr and CuI unstable, and halides with less Cu too stable.", "Without a U, the gap in r²SCAN+rVV10 of a compound with moments on an open d shell can be several times too narrow."], "caution": "Some of these results are doubtful; see the notes after them.", "structure": {"cell": {"a": 6.064, "b": 6.462, "c": 8.274, "alpha": 73.42, "beta": 80.11, "gamma": 84.78}, "sites": [["Tl", "1a", 0, 0, 0], ["Cu", "2i", 0.4779, 0.5243, 0.8168], ["Sn", "1g", 0, 0.5, 0.5], ["Cl", "2i", 0.0872, 0.5214, 0.7803], ["Cl", "2i", 0.1659, 0.8391, 0.3595], ["Cl", "2i", 0.3623, 0.301, 0.4485], ["Cl", "2i", 0.5115, 0.7674, 0.9639]], "relaxed_in": "r²SCAN+rVV10", "starting_structure": "a calculated one from the Alexandria database"}, "values": {"magnetic_order": "antiferromagnetic", "kind_of_order_is_decided_in_this_method": true, "net_moment_μB_per_formula_unit": 0.0, "site_moments_μB": {"Cu": [0.33, -0.33], "Cl4": [0.08, -0.08]}, "with_spin_orbit": {"sizes_of_spin_moments_μB": {"Cu": 0.33}}, "without_it_on_the_same_k_points": {"sizes_of_spin_moments_μB": {"Cu": 0.33}}, "list_of_orders": [{"order": "the ground state's order (spins opposed in none of the Cu–Cu pairs at 3.02 Å, none at 5.31 Å, none at 6.05 Å and all at 6.49 Å)", "energy_meV_per_magnetic_atom": -6.4}, {"order": "spins opposed in none of the Cu–Cu pairs at 3.02 Å, all at 5.31 Å, none at 6.05 Å and all at 6.49 Å", "energy_meV_per_magnetic_atom": -6.3}, {"order": "spins opposed in none of the Cu–Cu pairs at 3.02 Å, all at 5.31 Å, all at 6.05 Å and all at 6.49 Å", "energy_meV_per_magnetic_atom": -6.3}, {"order": "spins opposed in none of the Cu–Cu pairs at 3.02 Å, none at 5.31 Å, all at 6.05 Å and all at 6.49 Å", "energy_meV_per_magnetic_atom": -6.2}, {"order": "parallel spins", "energy_meV_per_magnetic_atom": 0}, {"order": "spins opposed in all of the Cu–Cu pairs at 3.02 Å, none at 5.31 Å, 1/3 at 6.05 Å and all at 6.49 Å", "energy_meV_per_magnetic_atom": 54}]}, "ground_state": {"method": "r²SCAN+rVV10", "program": "dft", "energy_above_hull_meV_per_atom": 35}, "notes_on_the_results": {"notes": ["By their coarse meshes of k-points, the list's energies can be several meV off.", "Spins are parallel out to 6.06 Å, and opposed in all of the Cu–Cu pairs at 6.46 Å and in all at 6.59 Å. The spins form alternating (010) layers, 6.2 Å apart.", "This is the lowest state found from 22 collinear starts. The list's distances and energies, per Cu, are from rougher runs with fewer k-points, on the structure relaxed from parallel spins. With the two compared states relaxed and with the full k-points, this state lies 7.2 meV per Cu below parallel spins. The list leaves out further states, from +0.1 up. In the list, the state at +54 is a metal."]}}